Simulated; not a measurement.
{"formula": "Y2Rh2Zn3", "space_group": "C2/m", "property": "Bader charges", "method": {"name": "r²SCAN, with Bader's analysis of the density", "program": "our DFT code", "known_error": "In our tests on over 100 crystals, our DFT code's and VASP's mean charges of an element differed by 0.01 e in the median, and by about 0.3 e at most, in perchlorates, where our DFT code's match a calculation with all the electrons."}, "notes": ["Sites are numbered by element in the order of the structure's list, and are given only where an element's atoms differ by 0.05 e or more.", "A Bader charge is not an oxidation state: in a salt it's usually smaller, and in an alloy it also counts how the atoms share the space.", "Our own script averages the atoms' charges, and gives any maximum of the density on a bond between two like atoms of a non-metal or metalloid to those atoms.", "Electrons between the atoms, as in an electride, count as an atom's unless the density has a maximum there."], "structure": {"cell": {"a": 9.599, "b": 4.071, "c": 7.028, "beta": 111.5}, "sites": [["Y", "4i", 0.3554, 0, 0.2313], ["Rh", "4i", 0.3635, 0, 0.8032], ["Zn", "2a", 0, 0, 0], ["Zn", "4i", 0.1359, 0, 0.4434]], "relaxed_in": "r²SCAN", "starting_structure": "a calculated one from the Alexandria database"}, "values": {"mean_charges_e": {"Y": 1.64, "Rh": -1.36, "Zn": -0.19}, "charges_of_unlike_sites_e": {"Zn1": -0.03, "Zn2": -0.27}, "mean_basin_volumes_Å3": {"Y": 15.6, "Rh": 22.8, "Zn": 17.0}}, "ground_state": {"method": "r²SCAN", "program": "our DFT code", "energy_above_hull_meV_per_atom": 18, "magnetic_order": "none"}, "run_times": {"this_property": ["Our DFT code, r²SCAN single point with Bader charges (7 atoms, 720 k-points): 13 s on 16 vCPUs (AMD EPYC)."]}}